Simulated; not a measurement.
{"formula": "C32H30N4O4", "space_group": "P-1", "property": "orbital make-up of the electronic states", "method": {"name": "r²SCAN+rVV10, with Löwdin's projections of the states", "program": "our DFT code", "known_error": "In our tests on 61 crystals, our DFT code and VASP agreed within 0.05 eV on a centre and 1 point on a share nine times in ten, but another choice of orbitals often changes a share by 10 to 60% of itself, and typically moves a centre by 0.1 eV, or by 0.3 for an early metal's d and 0.7 for a metal's p."}, "notes": ["Our DFT code projects the states on free atoms' orbitals, made orthogonal by Löwdin's method, and our own script averages over energy, so counts and shares are approximate.", "A shell's centre is the mean energy of the middle 80% of its filled states, over all its element's atoms, and its marks are the means around their 10% and 90% points. Its count includes its share of the bonds, so a formally empty shell has one too.", "What a shell has below the lowest energy that is counted, as in the 2s bands of N, O and F, is left out, so its count can be short.", "Energies are from the valence-band top, and states are counted down to −12 eV. A shell may have gaps between its marks, so its centre is a mean and needn't be a level. Weight in a distant band can pull a mark far out, and the centre too.", "The shares of the highest filled and the lowest empty state are means over any states that are degenerate with them. Those within 0.3 eV can differ, since a flatter band nearby can outweigh that state.", "The rest of the states lies in shells that aren't named, such as most elements' outer s, or in no orbital, as between the atoms.", "The remaining notes are on the crystal's structure and ground state.", "In a crystal of molecules, the gap in r²SCAN+rVV10 was typically 35 to 45% narrower than by G₀W₀ in our tests."], "structure": {"cell": {"a": 8.002, "b": 8.772, "c": 10.7, "alpha": 93.46, "beta": 108.55, "gamma": 109.18}, "sites": [["C", "2i", 0.0058, 0.1206, 0.205], ["C", "2i", 0.0283, 0.0454, 0.8019], ["C", "2i", 0.0444, 0.569, 0.8941], ["C", "2i", 0.0704, 0.5958, 0.1262], ["C", "2i", 0.0918, 0.6377, 0.7768], ["C", "2i", 0.1148, 0.6641, 0.0217], ["C", "2i", 0.1376, 0.8232, 0.7931], ["C", "2i", 0.2042, 0.1498, 0.8053], ["C", "2i", 0.2546, 0.5932, 0.7611], ["C", "2i", 0.3377, 0.0826, 0.8025], ["C", "2i", 0.3532, 0.852, 0.4834], ["C", "2i", 0.3566, 0.4732, 0.6183], ["C", "2i", 0.4233, 0.6255, 0.8681], ["C", "2i", 0.4379, 0.4223, 0.1535], ["C", "2i", 0.4573, 0.0943, 0.4031], ["C", "2i", 0.4721, 0.501, 0.2811], ["H", "2i", 0.0273, 0.4639, 0.4111], ["H", "2i", 0.0817, 0.9084, 0.1987], ["H", "2i", 0.1273, 0.6711, 0.2249], ["H", "2i", 0.1418, 0.2067, 0.2104], ["H", "2i", 0.2039, 0.7929, 0.0401], ["H", "2i", 0.2364, 0.2804, 0.809], ["H", "2i", 0.2545, 0.8923, 0.5158], ["H", "2i", 0.2924, 0.7188, 0.4525], ["H", "2i", 0.3227, 0.4131, 0.5169], ["H", "2i", 0.3048, 0.399, 0.0722], ["H", "2i", 0.3671, 0.5397, 0.3023], ["H", "2i", 0.3613, 0.1411, 0.4334], ["H", "2i", 0.4448, 0.6873, 0.9658], ["H", "2i", 0.475, 0.1589, 0.8015], ["H", "2i", 0.4748, 0.1387, 0.3132], ["O", "2i", 0.0716, 0.4368, 0.3407], ["O", "2i", 0.3743, 0.9194, 0.3687], ["N", "2i", 0.2222, 0.5198, 0.6387], ["N", "2i", 0.3068, 0.9223, 0.7977]], "relaxed_in": "r²SCAN+rVV10", "starting_structure": "a measured one from the Crystallography Open Database"}, "values": {"filled_shells": {"C 2p": {"electrons_per_atom": 2.8, "centre_eV": -4.9, "lower_mark_eV": -9.4, "upper_mark_eV": -1.2}, "H 1s": {"electrons_per_atom": 0.7, "centre_eV": -5.7, "lower_mark_eV": -9.9, "upper_mark_eV": -2.6}, "O 2p": {"electrons_per_atom": 4.6, "centre_eV": -3.72, "lower_mark_eV": -8.4, "upper_mark_eV": -0.6}, "N 2p": {"electrons_per_atom": 3.6, "centre_eV": -3.63, "lower_mark_eV": -9.5, "upper_mark_eV": -0.7}}, "shares_within_0.3_eV_of_the_valence_band_top_percent": {"O 2p": 62, "C 2p": 22, "H 1s": 10, "N 2p": 2, "the rest": 4}, "shares_within_0.3_eV_of_the_conduction_band_bottom_percent": {"C 2p": 73, "N 2p": 20, "H 1s": 1, "the rest": 6}, "shares_of_the_highest_filled_state_percent": {"O 2p": 59, "C 2p": 24, "H 1s": 9, "N 2p": 4, "the rest": 4}, "shares_of_the_lowest_empty_state_percent": {"C 2p": 73, "N 2p": 20, "the rest": 7}}, "ground_state": {"method": "r²SCAN+rVV10", "program": "our DFT code", "energy_above_hull_meV_per_atom": 224, "magnetic_order": "none"}, "run_times": {"this_property": ["Our DFT code, r²SCAN+rVV10 single point with density of states (70 atoms, 36 k-points, 336-point k-mesh for the density of states): 2.5 min on 16 vCPUs (AMD EPYC)."]}}